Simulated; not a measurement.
{"formula": "Ti4WRh3", "space_group": "P4/mmm", "property": "electric field gradients and quadrupole couplings", "method": {"name": "r²SCAN", "program": "dft", "known_error": "In our tests on 74 crystals, 83 quadrupole couplings of various elements lay typically 10% from the measured ones, and within 25% four times in five, though small ones can be far off."}, "notes": ["The gradients are for atoms at rest. Vzz is the tensor's principal value of largest size. A coupling is the size of eQVzz/h, for the isotope's tabulated quadrupole moment Q (Stone, IAEA, INDC(NDS)-0833, 2021). A site's number counts its element's sites in the structure's order.", "Spin–orbit coupling is left out, which can move the gradients at and beside W. In our tests it moved some heavy elements' by next to nothing, and Bi's in Bi₂Se₃ by over half.", "We haven't compared a gradient at W with measurement, so the known error doesn't cover it."], "caution": "Some of these results are doubtful; see the notes after them.", "structure": {"cell": {"a": 3.127, "c": 12.287}, "sites": [["Ti", "2g", 0, 0, 0.1244], ["Ti", "2g", 0, 0, 0.3758], ["W", "1c", 0.5, 0.5, 0], ["Rh", "1d", 0.5, 0.5, 0.5], ["Rh", "2h", 0.5, 0.5, 0.258]], "relaxed_in": "r²SCAN", "starting_structure": "a calculated one from the Alexandria database"}, "values": {"sites": {"Ti1": {"Vzz_1e21_V_per_m2": 0.09, "asymmetry": 0.0, "Vzz_axis": "along c", "isotope": "49Ti", "quadrupole_coupling_size_MHz": 0.555, "highest_NQR_line_MHz": 0.119}, "Ti2": {"Vzz_1e21_V_per_m2": 0.95, "asymmetry": 0.0, "Vzz_axis": "along c", "isotope": "49Ti", "quadrupole_coupling_size_MHz": 5.65, "highest_NQR_line_MHz": 1.21}, "W": {"Vzz_1e21_V_per_m2": 28.2, "asymmetry": 0.0}, "Rh1": {"Vzz_1e21_V_per_m2": -3.97, "asymmetry": 0.0}, "Rh2": {"Vzz_1e21_V_per_m2": -5.4, "asymmetry": 0.0}}}, "ground_state": {"method": "r²SCAN", "program": "dft", "energy_above_hull_meV_per_atom": 31, "magnetic_order": "none"}, "notes_on_the_results": {"notes": ["At Ti1, a coarser mesh of k-points changes the gradient by 17%.", "At W, Rh1 and Rh2, a coarser mesh of k-points may change the gradient by up to a quarter, or by 0.04 × 10²¹ V/m² where it is small."]}, "run_times": {"this_property": ["r²SCAN single point with electric field gradients (8 atoms, 3,380 k-points): 15 s on 16 vCPUs (AMD EPYC).", "r²SCAN single point with electric field gradients (8 atoms, 1,536 k-points): 32 s on 4 vCPUs (AMD EPYC).", "Together these used 6.1 vCPU-minutes."]}}